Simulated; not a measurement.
{"formula": "NiAl", "space_group": "Pm-3m", "property": "the thermal expansion, the Grüneisen parameter, and the volume and bulk modulus when warm", "method": {"name": "quasi-harmonic phonons, starting from the crystal as relaxed in r²SCAN", "program": "The DFT code; the learned potential PET-OMAD; the learned potential PET-MAD; the learned potential PET-OMat", "settings": {"functional": "r2SCAN", "axes": false}, "run_in": "r²SCAN", "by_quantity": ["bulk modulus: r²SCAN, Reuss's bound at 300 K", "Grüneisen parameter, linear thermal expansion: r²SCAN, quasi-harmonic to first order, at 300 K", "heat capacity: r²SCAN, quasi-harmonic to first order, at constant pressure, with the electrons' part, if any, at 300 K", "mean linear thermal expansion: r²SCAN, quasi-harmonic to first order"], "in_general": "Phonons at a few wavevectors are calculated with the crystal pulled and pushed, after relaxing it in the chosen functional. Grüneisen's relation gives the expansion, at the volume of 0 K. Further anharmonicity and magnetic disorder are left out. For 50 simple crystals at 300 K, PBEsol and r²SCAN were typically 5–10% off measurement, and one time in ten a quarter off (Adachi, 2009; Corruccini and Gniewek, 1961; others). The DFT code gives the forces and stresses. Our own scripts take the compliance and the phonons by finite differences, and sum over the modes. Learned potentials, on structures that they relaxed, usually guide the choice of wavevectors and swelling.", "caveats": ["Learned potentials only chose its wavevectors and screened its stability.", "Here the full approximation takes each frequency as a straight line in the strain. In our test on seven cubic crystals, a fifth to a third of its rise over the first-order value came from that simplification.", "This first-order formula was chosen here over the full quasi-harmonic one because it matched measured expansions better, and this crystal may have been among those compared."]}, "values": {"mean_linear_thermal_expansion_at_300_K_by_r²SCAN_in_10⁻⁶/K": 11.4, "mean_linear_thermal_expansion_from_300_to_1000_K_by_r²SCAN_in_10⁻⁶/K": 12.4, "mean_Grüneisen_parameter_at_300_K_by_r²SCAN": 1.86, "thermal_pressure_coefficient_at_300_K_by_r²SCAN_in_MPa/K": 5.87, "Reuss_bulk_modulus_at_300_K_by_r²SCAN_in_GPa": "168.3 (and 176.3 at 0 K without vibrations)", "heat_capacity_at_constant_pressure_at_300_K_by_r²SCAN_in_J/(K·mol_of_atoms)": 22.9, "volume_at_300_K_with_vibrations_by_r²SCAN_in_Å³_per_atom": "11.89 (and 11.74 without them)", "mean_linear_thermal_expansion_at_300_K_in_the_full_quasi-harmonic_approximation_by_r²SCAN_in_10⁻⁶/K": 12.0, "share_of_the_positive_part_of_the_expansion_at_300_K_that_modes_with_a_negative_Grüneisen_parameter_cancel_by_r²SCAN_in_%": 0}, "structure": {"cell": {"a": 2.863}, "sites": [["Ni", "1a", 0, 0, 0], ["Al", "1b", 0.5, 0.5, 0.5]], "relaxed_in": "r²SCAN", "starting_structure": "a measured one from the Crystallography Open Database"}, "notes_on_the_results": {"notes": ["Thermal expansion, quasi-harmonic to first order, in the DFT code with r²SCAN. The phonons are frozen waves at 4 special wavevectors, in supercells of up to 12 atoms, with the crystal pulled and pushed by up to 0.8%. The wavevectors were chosen by the learned potentials PET-OMAD and PET-MAD, which give 14.5 and 13.6 × 10⁻⁶/K for the mean coefficient, on structures that the potentials relaxed and DFT didn't. In our tests such a set typically missed a denser one's mean coefficient by 1%, and one time in ten by 4%.", "At 300 K the mean linear coefficient is 11.4 × 10⁻⁶/K. The mean coefficient is 5.8 at 100 K, 9.9 at 200 K, 12.0 at 400 K, 12.3 at 500 K, 12.6 at 700 K, 12.8 at 1000 K and 12.9 at 1300 K, and averages 12.4 from 300 to 1000 K. The modes and the stiffness are kept as at 0 K, so a real crystal's coefficient usually rises further when hot.", "At 300 K the coefficient is the mean Grüneisen parameter, 1.86, times the heat capacity, 3.15 J/(K cm³), over three times the bulk modulus, 172.3 GPa by Reuss's bound, all at the volume that zero-point motion gives at 0 K. The first two multiply to the thermal pressure coefficient, by which the pressure rises at fixed volume: 5.87 MPa/K. The full quasi-harmonic approximation, which lets the crystal soften as it swells, gives 12.0 × 10⁻⁶/K, which is no surer. Here the full approximation takes each frequency as a straight line in the strain. In our test on seven cubic crystals, a fifth to a third of its rise over the first-order value came from that simplification.", "The lower half of the modes, at 153 cm⁻¹ on average and with 90% of their kinetic energy on Ni, have a Grüneisen parameter of 1.96, and add 6.3 × 10⁻⁶/K to the mean coefficient. For the upper half (323 cm⁻¹, 90% on Al) those are 1.78 and 4.9. In our test, a finer set of wavevectors typically moved such a parameter by under 0.1, but by up to 0.4, and a frequency by up to 6%. The electrons add 0.1 × 10⁻⁶/K to the mean coefficient. No mode at these wavevectors has a negative Grüneisen parameter.", "Zero-point motion changes the static crystal's volume by +0.64%, and warming to 300 K by a further +0.64%, which makes 11.89 Å³ per atom. That takes the bulk modulus from the static crystal's 176.3 GPa to 168.3. The heat capacity at 300 K is 22.4 J/(K·mol of atoms) at constant volume, and 22.9 at constant pressure. Of each, 0.3 is the electrons'.", "The calculated modes' frequencies follow, in cm⁻¹ at the volume of 0 K, with each one's Grüneisen parameter under an even pressure in brackets. At q = (1/6, 1/6, 1/6), which stands for 29.6% of the zone: 2 × 98 (1.86), 187 (1.88), 308 (1.63), 2 × 314 (1.88). At q = (1/2, 1/6, 1/6), which stands for 44.4% of the zone: 161 (2.34), 168 (1.66), 171 (1.73), 294 (1.64), 306 (1.87), 370 (1.77). At q = (1/2, 1/2, 1/6), which stands for 22.2% of the zone: 2 × 143 (2.06), 176 (2.06), 288 (1.63), 2 × 357 (1.90). At R, which stands for 3.7% of the zone: 3 × 171 (2.68), 3 × 345 (1.69). Here q is in the reciprocal axes of the conventional cell.", "In DFT the crystal is stable at the wavevectors that were calculated, near the volume that zero-point motion gives it, and hasn't been tested elsewhere. The electrons are smeared by 0.25 eV, which can hide an instability that comes from states near the Fermi level. The crystal is stable throughout the zone in the learned potentials PET-OMAD, PET-MAD and PET-OMat, on structures that the potentials relaxed and DFT didn't. Left out are defects, melting and other changes of phase, and any anharmonicity beyond the modes' shift with strain."], "on_the_method": {"caveats": ["The wavevectors were chosen by the learned potentials PET-OMAD and PET-MAD, which give 14.5 and 13.6 × 10⁻⁶/K for the mean coefficient, on structures that the potentials relaxed and DFT didn't. In our tests such a set typically missed a denser one's mean coefficient by 1%, and one time in ten by 4%.", "For the upper half (323 cm⁻¹, 90% on Al) those are 1.78 and 4.9. In our test, a finer set of wavevectors typically moved such a parameter by under 0.1, but by up to 0.4, and a frequency by up to 6%."]}}, "run_times": {"this_calculation": ["The learned potential PET-OMAD, relaxation, and quasi-harmonic phonons in supercells (2-atom unit cell): 29 s on 4 vCPUs (AMD EPYC).", "The learned potential PET-MAD, relaxation, and quasi-harmonic phonons in supercells (2-atom unit cell): 41 s on 4 vCPUs (AMD EPYC).", "The learned potential PET-OMat, relaxation, and quasi-harmonic phonons in supercells (2-atom unit cell): 30 s on 4 vCPUs (AMD EPYC).", "r²SCAN single point, 9 runs: from 2 s (2 atoms, 9,826 k-points) to 31 s (12 atoms, 192 k-points) on 4 vCPUs, summing to 82 s.", "r²SCAN single point, 5 runs (12 atoms): from 23 s (200 k-points) to 32 s (210 k-points) on 16 vCPUs, summing to 2.2 min.", "Together these used 47 vCPU-minutes."]}}